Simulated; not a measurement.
{"formula": "Sr7Ca", "space_group": "P-6m2", "property": "plasma frequency and Fermi velocity", "method": {"name": "r²SCAN", "program": "The DFT code and BoltzTraP2 26.3.1", "known_error": "In our tests on 28 metals, its plasma frequencies missed the measured ones by 13% in the median and were mostly too high, most of all in the magnets Fe and FeSn, at 1.7 and 2.6 times the measured."}, "notes": ["BoltzTraP2 interpolated the bands from 1729 irreducible k-points. The sums over the Fermi surface are at 300 K, without spin–orbit coupling. The plasma frequency is Drude's, unscreened. All electrons are taken to have one mean free path λ, which isn't calculated. Correlations that make electrons heavier are left out.", "These are the figures of the magnetic order that is given, and can change much with that order."], "caution": "The crystal's structure or ground state is in some doubt; see the notes after the results.", "structure": {"cell": {"a": 8.522, "c": 6.948}, "sites": [["Sr", "1a", 0, 0, 0], ["Sr", "3j", 0.4985, 0.5015, 0], ["Sr", "3k", 0.8335, 0.1665, 0.5], ["Ca", "1d", "1/3", "2/3", 0.5]], "relaxed_in": "r²SCAN", "starting_structure": "a calculated one from the Alexandria database"}, "values": {"plasma_frequency_eV": 1.21, "rms_fermi_velocity_1e5_m_per_s": 2.74, "resistivity_times_mean_free_path_1e-16_ohm_m2": 105, "lowest_plasma_frequency_eV": 0.95, "highest_plasma_frequency_eV": 1.61, "resistivity_times_mean_free_path_along_best_axis_1e-16_ohm_m2": 60.6, "resistivity_times_mean_free_path_along_worst_axis_1e-16_ohm_m2": 165, "spin_polarisation_of_current_percent": 85}, "ground_state": {"method": "r²SCAN", "program": "dft", "energy_above_hull_meV_per_atom": null, "magnetic_order": "ferromagnetic"}, "notes_on_the_results": {"notes": ["The plasma frequency is 0.95 eV in the ab plane and 1.61 along c, with a root mean square of 1.21.", "The resistivity times λ is 165 × 10⁻¹⁶ Ω m² in the ab plane and 60.6 along c, with a harmonic mean of 105.", "The mean plasma frequency is 1.16 eV for the majority spin and 0.33 eV for the minority spin, which add in squares. In these sums the two spins have 0.31 and 0.10 states per eV and atom, with root-mean-square velocities of 3.05 and 1.50 × 10⁵ m/s. With one relaxation time, the current's spin polarisation is 85%, in favour of the majority spin.", "The remaining notes are on the crystal's structure and ground state.", "DFT often gives a metal weak moments that the real one lacks, so this one's may not be real."]}, "run_times": {"this_property": ["r²SCAN single point with band energies, 12 runs (8 atoms, 252 k-points, spin-polarised): from 34 s (bands at 300 k-points) to 2.1 min (bands at 864 k-points) on 16 vCPUs, summing to 13 min.", "BoltzTraP2, band interpolation and Boltzmann transport, 6 runs (8 atoms, 17 bands): from 5 s (28 irreducible k-points) to 33 s (1,729 irreducible k-points) on 4 vCPUs (AMD EPYC), summing to 68 s.", "Together these used 3.7 vCPU-hours."]}}